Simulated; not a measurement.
{"formula": "CsCuCl6", "space_group": "P-1", "property": "spin–orbit splittings at the band edges", "method": {"name": "r²SCAN with spin–orbit coupling", "program": "dft", "known_error": "In our tests on 11 semiconductors with no atom heavier than tellurium, r²SCAN's split-off energies were typically 5% under the measured ones (in Carrier and Wei, arXiv:cond-mat/0403409), while its gaps are usually too narrow, and its spin splittings have had only one test against measurement (Sakano et al., arXiv:1205.3005)."}, "notes": ["The bands, and so the gap, were made self-consistent with spin–orbit coupling, with no atom moved.", "The crystal has an inversion, which with time reversal keeps every level twofold, so no band's spins are split.", "Coordinates of k are in the reciprocal axes of the conventional cell.", "The remaining notes are on the crystal's structure and ground state.", "r²SCAN+rVV10 puts Cu's and Ag's filled d levels too high, so such a compound's gap is typically 1 to 2 eV too narrow, and can close."], "caution": "The crystal's structure or ground state is in some doubt; see the notes after the results.", "structure": {"cell": {"a": 5.795, "b": 6.821, "c": 6.536, "alpha": 76.26, "beta": 98.43, "gamma": 70.21}, "sites": [["Cs", "1a", 0, 0, 0], ["Cu", "1f", 0.5, 0, 0.5], ["Cl", "2i", 0.1824, 0.4303, 0.0985], ["Cl", "2i", 0.3124, 0.7854, 0.6187], ["Cl", "2i", 0.3641, 0.1972, 0.7049]], "relaxed_in": "r²SCAN+rVV10", "starting_structure": "a calculated one from the Alexandria database"}, "values": {"r²SCAN_gap_without_the_coupling_eV": 0.78, "r²SCAN_gap_with_the_coupling_eV": 0.78, "valence_top_at": "near k = (0.33, 0, −0.33)", "conduction_bottom_at": "near k = (−0.13, 0.5, 0.42)", "valence_spin_splitting_meV": 0, "valence_spin_splitting_coefficient_α_eV_Å": 0, "conduction_spin_splitting_meV": 0, "conduction_spin_splitting_coefficient_α_eV_Å": 0}, "ground_state": {"method": "r²SCAN+rVV10", "program": "dft", "energy_above_hull_meV_per_atom": 55, "magnetic_order": "none"}, "notes_on_the_results": {"notes": ["Without the coupling, neither edge is a threefold level that lies clear of the other bands, so no split-off energy is given.", "The remaining notes are on the crystal's structure and ground state.", "The crystal's relaxation moved far from the starting structure."]}, "run_times": {"this_property": ["r²SCAN single point (8 atoms, 48 k-points): 14 s on 4 vCPUs (Intel Xeon).", "r²SCAN single point (8 atoms, 180 k-points): 13 s on 16 vCPUs (Intel Xeon).", "r²SCAN single point with band energies, 2 runs (8 atoms, 96 k-points): 9 s (bands at 85 k-points) and 14 s (bands at 303 k-points) on 16 vCPUs (Intel Xeon).", "r²SCAN single point with band energies (8 atoms, 96 k-points, bands at 15 k-points): 16 s on 4 vCPUs (Intel Xeon).", "r²SCAN+SOC single point with band energies (8 atoms, 80 k-points, with a search for the band edges over many further k-points): 15 s on 16 vCPUs (Intel Xeon).", "Together these used 16 vCPU-minutes."]}}